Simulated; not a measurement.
{"formula": "K", "space_group": "Im-3m", "property": "sound speeds, the Debye temperature, and rough estimates of the thermal conductivity", "method": {"name": "Christoffel's equation for sound, starting from the crystal as relaxed in vdW-DF2", "program": "VASP 6.6.1", "run_in": "vdW-DF2", "by_quantity": ["Debye temperature, longitudinal speed of sound, transverse speed of sound: vdW-DF2, from the elastic constants"], "in_general": "The elastic constants, from strained cells in the ground state's own method, give the speeds and the Debye temperature. Cahill's model gives the conductivity of a glass, and Slack's formula a rough one for the crystal, with no scattering calculated and the anharmonicity guessed from Poisson's ratio. In our test on 51 measured crystals, with r²SCAN's elastic constants, Slack's was typically off by a factor of 2.6, either way. The ground state's own program gives the stresses. Our own scripts fit the elastic constants to them, and apply the published formulas."}, "values": {"longitudinal_sound_speed_of_a_polycrystal_in_km/s": 2.43, "shear_sound_speed_of_a_polycrystal_in_km/s": 1.12, "Debye_mean_of_the_sound_speeds_in_km/s": 1.16, "highest_sound_speed_in_any_direction_in_km/s": 2.84, "lowest_sound_speed_in_any_direction_in_km/s": 0.55, "acoustic_impedance_of_a_polycrystal_in_MRayl": 2.3, "Debye_temperature_from_the_elastic_constants_in_K": 84, "least_lattice_thermal_conductivity_at_300_K_by_Cahill's_model_in_W/(m_K)": 0.15, "lattice_thermal_conductivity_at_300_K_by_Slack's_formula_in_W/(m_K)": null}, "structure": {"cell": {"a": 5.173}, "sites": [["K", "2a", 0, 0, 0]], "relaxed_in": "vdW-DF2", "starting_structure": "a measured one from the Crystallography Open Database"}, "notes_on_the_results": {"notes": ["Sound, from the elastic constants by VASP's vdW-DF2: in a polycrystal 2.43 km/s lengthwise and 1.12 in shear, from a bulk modulus of 4.0 GPa, a shear modulus of 1.2 GPa and a density of 0.94 g/cm³. Its acoustic impedance is 2.3 MRayl.", "The three waves' speeds in km/s are 2.16, 1.69 and 1.69 along a. Over all directions they range from 0.55 to 2.84.", "Debye temperature: 84 K, from a mean speed of 1.16 km/s, which is over the single crystal's directions and weights the slowest waves most.", "Cahill's model gives 0.15 W/(m K) at 300 K for the conductivity that its lattice would have as a glass, which is roughly the least that it could have.", "In vdW-DF2 it is a metal, whose electrons carry and scatter heat, so Slack's estimate is left out."]}, "run_times": {"this_calculation": ["The learned potential PET-OMat, finite-difference Hessian to precondition DFT's relaxation, 2 runs (1 atom): 1 s each on 4 vCPUs (AMD EPYC).", "VASP, vdW-DF2 relaxation in a fixed cell for the elastic constants, 2 runs (1 atom, 18×18×18 k-mesh, 1 step): 2.5 to 2.8 min each on 4 vCPUs (AMD EPYC).", "Together these used 21 vCPU-minutes."]}}